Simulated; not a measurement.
{"formula": "KMo2O2(PO4)(P2O7)", "space_group": "C2/c", "property": "refractive index and optical absorption", "method": {"name": "r²SCAN+U by independent particles, moved to HSE06's gap, without excitons, local fields, phonons or spin–orbit coupling", "program": "dft", "known_error": "We have no test on magnets, and in our tests on 54 other crystals with direct gaps over 1.2 eV, it missed the refractive index measured below the gap by 3% on average."}, "notes": ["Those differ slightly, which adds to the error of any difference between the runs, and can by itself fail a check.", "In a magnet one shift for all transitions is crude, and those within an ion's own shell, which colour many such crystals, are missing.", "The onsets share the error of HSE06's gap. In our one test on a magnet of a 4d or 5d metal HSE06's gap was about 2 eV wider than the measured one, and in 44 magnetic insulators of 3d metals it missed by 0.7 eV on average.", "Coordinates of k are in the reciprocal axes of the conventional cell.", "The remaining notes are on the crystal's structure and ground state.", "The gap in r²SCAN+U may be too narrow, but a U on Mo or W can also open a gap in a crystal that is really a metal.", "r²SCAN+U can choose the wrong magnetic order, or give one to a crystal that really has none.", "A U can give moments to a compound with one d electron that really has none, as it does the metal SrVO₃, and VO₂, whose ions really pair."], "caution": "Some of these results are doubtful; see the notes after them.", "values": {"refractive_index_at_long_wavelengths": 1.76, "electronic_permittivity": 3.09, "refractive_index_at_589_nm": 1.79, "refractive_index_at_589_nm_by_polarisation": {"at 6° from c": 1.74, "nearly perpendicular to the bc plane": 1.77, "along b": 1.85}, "birefringence_at_long_wavelengths": 0.103, "birefringence_at_589_nm": 0.109, "abbe_number": 30, "onset_of_direct_absorption_at_1_per_μm_eV": 3.54, "onset_above_band_gap_eV": 0.49, "onset_of_direct_absorption_at_10_per_μm_eV": 5.09, "direct_absorption_at_589_nm_per_μm": 0, "efficiency_of_an_ideal_solar_cell_0.5_μm_thick_by_direct_absorption_percent": 1.0}, "structure": {"cell": {"a": 10.799, "b": 14.078, "c": 8.886, "beta": 126.53}, "sites": [["K", "4c", 0.25, 0.25, 0], ["Mo", "8f", 0.2453, 0.0804, 0.671], ["P", "4e", 0, 0.9892, 0.25], ["P", "8f", 0.0572, 0.2955, 0.4391], ["O", "4e", 0, 0.2393, 0.25], ["O", "8f", 0.0522, 0.0515, 0.4188], ["O", "8f", 0.0872, 0.3429, 0.0986], ["O", "8f", 0.1255, 0.2258, 0.5965], ["O", "8f", 0.1337, 0.0746, 0.7926], ["O", "8f", 0.1713, 0.3701, 0.4655], ["O", "8f", 0.1748, 0.4732, 0.7698]], "relaxed_in": "r²SCAN+U (U = 2.7 eV on Mo)", "starting_structure": "a measured one from the Crystallography Open Database"}, "ground_state": {"method": "r²SCAN+U", "program": "dft", "energy_above_hull_meV_per_atom": 0, "magnetic_order": "ferromagnetic", "kind_of_order_is_decided_in_this_method": false}, "notes_on_the_results": {"notes": ["Every transition is moved up by 0.58 eV, which makes the least direct gap 3.31 eV, as in HSE06. The band gap in HSE06 is 3.04 eV, and without a phonon or the flip of a spin nothing is absorbed between the two.", "The transition across r²SCAN+U's least direct gap, at a point near k = (0.15, 0.08, 0.04), is forbidden or nearly so: its Kane energy 2|p|²/m is under 0.01 eV. The first transition at that point whose mean Kane energy is 1 eV or more lies 2.04 eV higher.", "Some polarisation reaches 1 per μm at 3.51 eV, and at 3.64 eV all of them do, a spread of 0.12 eV. The first polarisation lies nearly perpendicular to the bc plane and the last along b, 90° apart.", "Up to 10 eV, the mean ε₂, smoothed, has peaks of 0.22 at 3.7 eV, 2.1 at 6.1 eV and 2.4 at 7.9 eV.", "Sunlight (AM1.5G) offers 1.6 mA/cm² above the band gap of 3.04 eV, of which a film 500 nm thick on a mirror, with no reflection at its front, absorbs 0.4 by direct transitions. With only the radiative loss of a perfect absorber with that gap, a film's efficiency would be 1.0%.", "HSE06 can hold up moments and open a false gap in a compound of a 4d or 5d metal that is really a metal, as many ruthenates and molybdates are.", "The remaining notes are on the crystal's structure and ground state.", "The magnetic order is undecided, since the lowest states are too close to rank with confidence.", "The gap depends on the order: in r²SCAN+U and on the same k-points, another state, with opposed spins and no net moment, has a gap that is 0.13 eV wider."]}, "run_times": {"this_property": ["HSE06 single point with band energies (38 atoms, 16 k-points, bands at 4 k-points, spin-polarised): 1.9 min on 16 vCPUs (AMD EPYC).", "PBEsol+U single point, 2 runs (38 atoms, 4 k-points, spin-polarised): 12 to 16 s each on 4 vCPUs (AMD EPYC).", "PBEsol+U search for the lowest filling of the orbitals (38 atoms, 4 k-points, spin-polarised, light settings): 60 s on 4 vCPUs (AMD EPYC).", "HSE06 single point with band energies (38 atoms, 16 k-points, bands at 4 k-points, spin-polarised): 6.8 min on 32 vCPUs (AMD EPYC).", "r²SCAN+U single point with independent-particle optics, 2 runs (38 atoms, 96 k-points, spin-polarised): 1.8 min (1 k-point for the optics, 80 empty bands) and 33 min (135 empty bands) on 16 vCPUs (AMD EPYC).", "Together these used 14 vCPU-hours."]}}